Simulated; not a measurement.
{"series": "Guests on In's site in InAs (F-43m)", "what_changes": "the guest", "about": "These values are gathered from the members' own records, and the series may have further members that aren't given here. A pair of members is compared in the methods that have both. The methods disagree on it if two put it in opposite orders, each by more than any stated margin, and it's otherwise too close to tell if one is within that margin. Signs are counted likewise. A percentage is null where the mean size is within the margin. Agreement between methods doesn't show that they're right.", "quantities": [{"quantity": "the donor level, at which it stops being positive, in eV below the conduction-band bottom", "methods_and_checks": ["Each member is one guest atom in a supercell at one k-point, corrected for the cell's size, and usually by a larger cell in r²SCAN, which in narrow gaps has four. With VASP its structures were searched for in PBEsol and relaxed in r²SCAN, with rVV10 where that is named. The hybrids HSE06 and DD-RSH-CAM, in our DFT code, start mainly from those and from each other's, and r²SCAN's levels are set against HSE06's band edges, so the three aren't independent. Spin–orbit coupling is left out. Where an element has several sites, members may be on different ones. A value that isn't settled is left out, and the members' own records have further doubts. On 104 measured levels r²SCAN was 14% of the gap off on average, which passed our mark. It missed on 3d metals on a site and in Ge. On 105 measured levels HSE06 was 13% of the gap off on average, which passed our mark. It missed on 3d metals on a site, on interstitials and in Ge. On 98 measured levels DD-RSH-CAM was 16% of the gap off on average, which passed our mark. It missed on 3d metals on a site, on interstitials, in Ge, on single acceptors, on interstitial hydrogen and on 3d metals. The tests of the method as it's run here weren't blind: the calculation, and our rules for which values count, were refined after results on those cases had been seen, though nothing was fitted to them. In earlier blind tests against measurement, all three passed our mark on hydrogen and missed it on single donors, and r²SCAN passed it on 3d metals and missed it on single acceptors. A level in the gap is never negative, so the tally of signs says nothing here."], "members": [{"member": "Li", "note": "None is counted, though there may be one, in each method."}, {"member": "Be", "note": "None was found in each method."}, {"member": "B", "note": "None was found in each method."}, {"member": "Na", "note": "None is counted, though there may be one, in r²SCAN+rVV10. It isn't settled in HSE06 and DD-RSH-CAM. It has no larger supercell."}, {"member": "Mg", "note": "None was found in each method."}, {"member": "Al", "note": "None was found in each method."}, {"member": "Si", "note": "A hydrogen-like model gives it in each method.", "r²SCAN+rVV10": 0.0, "HSE06": 0.0, "DD-RSH-CAM": 0.0}, {"member": "P", "note": "None is counted, though there may be one, in r²SCAN+rVV10. It isn't settled in HSE06 and DD-RSH-CAM."}, {"member": "K", "note": "None is counted, though there may be one, in each method."}, {"member": "Ca", "note": "None was found in each method."}, {"member": "Sc", "note": "None was found in each method."}, {"member": "Ti", "note": "A hydrogen-like model gives it in r²SCAN+rVV10.", "r²SCAN+rVV10": 0.0, "HSE06": 0.13, "DD-RSH-CAM": 0.41}, {"member": "V", "note": "None was found in each method."}, {"member": "Cr", "note": "None was found in DD-RSH-CAM.", "r²SCAN+rVV10": 0.19, "HSE06": 0.4}, {"member": "Mn", "note": "None was found in each method."}, {"member": "Fe", "note": "None was found in each method."}, {"member": "Co", "note": "None is counted, though there may be one, in each method."}, {"member": "Ni", "note": "None was found in r²SCAN+rVV10 and HSE06. None is counted, though there may be one, in DD-RSH-CAM."}, {"member": "Cu", "note": "None is counted, though there may be one, in each method."}, {"member": "Zn", "note": "None was found in each method."}, {"member": "Ga", "note": "None was found in each method."}, {"member": "Ge", "note": "A hydrogen-like model gives it in each method.", "r²SCAN+rVV10": 0.0, "HSE06": 0.0, "DD-RSH-CAM": 0.0}, {"member": "Sr", "note": "None was found in r²SCAN+rVV10 and HSE06.", "DD-RSH-CAM": 0.49}, {"member": "Y", "note": "None was found in each method."}, {"member": "Zr", "note": "A hydrogen-like model gives it in each method.", "r²SCAN+rVV10": 0.0, "HSE06": 0.0, "DD-RSH-CAM": 0.0}, {"member": "Nb", "r²SCAN+rVV10": 0.02, "HSE06": 0.08, "DD-RSH-CAM": 0.21}, {"member": "Ru", "note": "It isn't settled in r²SCAN+rVV10 and HSE06.", "DD-RSH-CAM": 0.03}, {"member": "Rh", "r²SCAN+rVV10": 0.04, "HSE06": 0.12, "DD-RSH-CAM": 0.21}, {"member": "Pd", "note": "None was found in r²SCAN+rVV10. None is counted, though there may be one, in HSE06 and DD-RSH-CAM."}, {"member": "Ag", "note": "None was found in r²SCAN+rVV10. It isn't settled in HSE06 and DD-RSH-CAM."}, {"member": "Cd", "note": "None was found in each method."}, {"member": "Sn", "note": "A hydrogen-like model gives it in each method.", "r²SCAN+rVV10": 0.0, "HSE06": 0.0, "DD-RSH-CAM": 0.0}, {"member": "Sb", "note": "None is counted, though there may be one, in r²SCAN+rVV10. It isn't settled in HSE06 and DD-RSH-CAM."}, {"member": "Ba", "r²SCAN+rVV10": 0.22, "HSE06": 0.21, "DD-RSH-CAM": 0.23}, {"member": "Gd", "note": "None was found in each method. Its 4f electrons are held in the core."}, {"member": "Er", "note": "None was found in each method. Its 4f electrons are held in the core."}, {"member": "Hf", "note": "A hydrogen-like model gives it in each method.", "r²SCAN+rVV10": 0.0, "HSE06": 0.0, "DD-RSH-CAM": 0.0}, {"member": "Re", "r²SCAN+rVV10": 0.03, "HSE06": 0.05, "DD-RSH-CAM": 0.15}, {"member": "Ir", "note": "A spread carrier makes it less sure in HSE06 and DD-RSH-CAM. It isn't settled in r²SCAN+rVV10.", "HSE06": 0.0, "DD-RSH-CAM": 0.1}, {"member": "Pt", "r²SCAN+rVV10": 0.13, "HSE06": 0.17, "DD-RSH-CAM": 0.25}, {"member": "Au", "note": "None was found in HSE06. None is counted, though there may be one, in r²SCAN+rVV10 and DD-RSH-CAM."}, {"member": "Pb", "note": "A hydrogen-like model gives it in each method.", "r²SCAN+rVV10": 0.0, "HSE06": 0.0, "DD-RSH-CAM": 0.0}], "agreement": {"margin": 0.05, "all methods": {"on_each_member's_sign": {"agree": 3, "disagree": 0, "too_close_to_tell": 11}, "on_each_pair's_order": {"agree": 30, "disagree": 2, "too_close_to_tell": 58}}, "HSE06 against DD-RSH-CAM": {"on_each_member's_sign": {"agree": 5, "disagree": 0, "too_close_to_tell": 8}, "on_each_pair's_order": {"agree": 39, "disagree": 1, "too_close_to_tell": 38}, "mean_difference": -0.0615, "mean_absolute_difference_as_percent_of_the_mean_size": 51.3, "mean_absolute_difference_in_changes_between_members_as_percent_of_their_mean_size": 56.4}, "r²SCAN+rVV10 against DD-RSH-CAM": {"on_each_member's_sign": {"agree": 2, "disagree": 0, "too_close_to_tell": 10}, "on_each_pair's_order": {"agree": 14, "disagree": 2, "too_close_to_tell": 50}, "mean_difference": -0.085, "mean_absolute_difference_as_percent_of_the_mean_size": 69.9, "mean_absolute_difference_in_changes_between_members_as_percent_of_their_mean_size": 82.2}}}, {"quantity": "the acceptor level, at which it turns negative, in eV above the valence-band top", "methods_and_checks": ["Each member is one guest atom in a supercell at one k-point, corrected for the cell's size, and usually by a larger cell in r²SCAN, which in narrow gaps has four. With VASP its structures were searched for in PBEsol and relaxed in r²SCAN, with rVV10 where that is named. The hybrids HSE06 and DD-RSH-CAM, in our DFT code, start mainly from those and from each other's, and r²SCAN's levels are set against HSE06's band edges, so the three aren't independent. Spin–orbit coupling is left out. Where an element has several sites, members may be on different ones. A value that isn't settled is left out, and the members' own records have further doubts. On 104 measured levels r²SCAN was 14% of the gap off on average, which passed our mark. It missed on 3d metals on a site and in Ge. On 105 measured levels HSE06 was 13% of the gap off on average, which passed our mark. It missed on 3d metals on a site, on interstitials and in Ge. On 98 measured levels DD-RSH-CAM was 16% of the gap off on average, which passed our mark. It missed on 3d metals on a site, on interstitials, in Ge, on single acceptors, on interstitial hydrogen and on 3d metals. The tests of the method as it's run here weren't blind: the calculation, and our rules for which values count, were refined after results on those cases had been seen, though nothing was fitted to them. In earlier blind tests against measurement, all three passed our mark on hydrogen and missed it on single donors, and r²SCAN passed it on 3d metals and missed it on single acceptors. A level in the gap is never negative, so the tally of signs says nothing here."], "members": [{"member": "Li", "note": "A hydrogen-like model gives it in each method.", "r²SCAN+rVV10": 0.02, "HSE06": 0.02, "DD-RSH-CAM": 0.02}, {"member": "Be", "note": "A hydrogen-like model gives it in each method.", "r²SCAN+rVV10": 0.02, "HSE06": 0.02, "DD-RSH-CAM": 0.02}, {"member": "B", "note": "None was found in each method."}, {"member": "C", "note": "None is counted, though there may be one, in HSE06 and DD-RSH-CAM. It isn't settled in r²SCAN+rVV10."}, {"member": "Na", "note": "It is probably shallower than is given in r²SCAN+rVV10. It isn't settled in HSE06 and DD-RSH-CAM. It has no larger supercell.", "r²SCAN+rVV10": 0.13}, {"member": "Mg", "note": "A hydrogen-like model gives it in each method.", "r²SCAN+rVV10": 0.02, "HSE06": 0.02, "DD-RSH-CAM": 0.02}, {"member": "Al", "note": "None was found in each method."}, {"member": "Si", "note": "None was found in each method."}, {"member": "P", "note": "None is counted, though there may be one, in r²SCAN+rVV10. It isn't settled in HSE06 and DD-RSH-CAM."}, {"member": "K", "note": "None is counted, though there may be one, in each method."}, {"member": "Ca", "note": "It is probably shallower than is given in r²SCAN+rVV10. A spread carrier makes it less sure in HSE06 and DD-RSH-CAM.", "r²SCAN+rVV10": 0.05, "HSE06": 0.12, "DD-RSH-CAM": 0.21}, {"member": "Sc", "note": "None was found in each method."}, {"member": "Ti", "note": "None was found in each method."}, {"member": "V", "note": "None was found in each method."}, {"member": "Cr", "note": "None was found in r²SCAN+rVV10 and HSE06.", "DD-RSH-CAM": 0.31}, {"member": "Mn", "note": "A spread carrier makes it less sure in HSE06 and DD-RSH-CAM.", "r²SCAN+rVV10": 0.16, "HSE06": 0.13, "DD-RSH-CAM": 0.15}, {"member": "Fe", "note": "None was found in r²SCAN+rVV10.", "HSE06": 0.29, "DD-RSH-CAM": 0.27}, {"member": "Co", "note": "It isn't settled in HSE06 and DD-RSH-CAM.", "r²SCAN+rVV10": 0.12}, {"member": "Ni", "note": "A spread carrier makes it less sure in HSE06. It isn't settled in DD-RSH-CAM.", "r²SCAN+rVV10": 0.38, "HSE06": 0.19}, {"member": "Zn", "note": "A hydrogen-like model gives it in each method.", "r²SCAN+rVV10": 0.02, "HSE06": 0.02, "DD-RSH-CAM": 0.02}, {"member": "Ga", "note": "None was found in each method."}, {"member": "Ge", "note": "None was found in each method."}, {"member": "Sr", "r²SCAN+rVV10": 0.29, "HSE06": 0.24, "DD-RSH-CAM": 0.29}, {"member": "Y", "note": "None was found in each method."}, {"member": "Zr", "note": "None was found in each method."}, {"member": "Nb", "note": "None was found in each method."}, {"member": "Mo", "note": "None is counted, though there may be one, in each method."}, {"member": "Ru", "note": "None was found in DD-RSH-CAM. None is counted, though there may be one, in r²SCAN+rVV10 and HSE06."}, {"member": "Rh", "note": "None was found in HSE06 and DD-RSH-CAM. None is counted, though there may be one, in r²SCAN+rVV10."}, {"member": "Pd", "note": "None was found in r²SCAN+rVV10. None is counted, though there may be one, in HSE06.", "DD-RSH-CAM": 0.48}, {"member": "Ag", "note": "It is probably shallower than is given in r²SCAN+rVV10. It isn't settled in HSE06 and DD-RSH-CAM.", "r²SCAN+rVV10": 0.17}, {"member": "Cd", "note": "A hydrogen-like model gives it in each method.", "r²SCAN+rVV10": 0.02, "HSE06": 0.02, "DD-RSH-CAM": 0.02}, {"member": "Sn", "note": "None was found in each method."}, {"member": "Sb", "note": "None is counted, though there may be one, in r²SCAN+rVV10. It isn't settled in HSE06 and DD-RSH-CAM."}, {"member": "Ba", "note": "None was found in r²SCAN+rVV10. None is counted, though there may be one, in HSE06 and DD-RSH-CAM."}, {"member": "Gd", "note": "None was found in each method. Its 4f electrons are held in the core."}, {"member": "Er", "note": "None was found in each method. Its 4f electrons are held in the core."}, {"member": "Hf", "note": "None is counted, though there may be one, in each method."}, {"member": "Ta", "note": "None is counted, though there may be one, in each method."}, {"member": "W", "note": "None is counted, though there may be one, in each method."}, {"member": "Re", "note": "None was found in each method."}, {"member": "Ir", "note": "None was found in HSE06 and DD-RSH-CAM. None is counted, though there may be one, in r²SCAN+rVV10."}, {"member": "Pt", "note": "None was found in each method."}, {"member": "Au", "note": "A spread carrier makes it less sure in HSE06 and DD-RSH-CAM.", "r²SCAN+rVV10": 0.35, "HSE06": 0.38, "DD-RSH-CAM": 0.33}, {"member": "Pb", "note": "None was found in each method."}, {"member": "Bi", "note": "None is counted, though there may be one, in each method."}], "agreement": {"margin": 0.05, "all methods": {"on_each_member's_sign": {"agree": 5, "disagree": 0, "too_close_to_tell": 6}, "on_each_pair's_order": {"agree": 34, "disagree": 1, "too_close_to_tell": 19}}, "DD-RSH-CAM against r²SCAN+rVV10": {"on_each_member's_sign": {"agree": 3, "disagree": 0, "too_close_to_tell": 6}, "on_each_pair's_order": {"agree": 19, "disagree": 1, "too_close_to_tell": 16}, "mean_difference": 0.0144, "mean_absolute_difference_as_percent_of_the_mean_size": 20.0, "mean_absolute_difference_in_changes_between_members_as_percent_of_their_mean_size": 30.7}, "HSE06 against r²SCAN+rVV10": {"on_each_member's_sign": {"agree": 4, "disagree": 0, "too_close_to_tell": 6}, "on_each_pair's_order": {"agree": 27, "disagree": 0, "too_close_to_tell": 18}, "mean_difference": -0.017, "mean_absolute_difference_as_percent_of_the_mean_size": 27.8, "mean_absolute_difference_in_changes_between_members_as_percent_of_their_mean_size": 41.5}}}, {"quantity": "formation energy from the elements at 0 K, with the Fermi level in mid-gap, in eV", "methods_and_checks": ["The guest comes from its element at 0 K, and any atom that it replaces returns to its own, so no compound limits their chemical potentials. The Fermi level is in the middle of HSE06's gap, and each method has its own lowest charge there. The elements have r²SCAN's structures and magnetic orders in each method, but for weak moments and moves worth under 0.05 eV, and any change that r²SCAN found in a larger supercell is added in each. Unless it's noted otherwise, the r²SCAN and rev-vdW-DF2 values are VASP's, shifted by our DFT code's difference from it on single points in r²SCAN. The HSE06 value comes from the same code and supercells as its levels, with no dispersion forces. The rev-vdW-DF2 value comes from single points in VASP on r²SCAN's structures and spins, at each charge within 0.5 eV of the lowest in r²SCAN. HSE06's and rev-vdW-DF2's formation energies haven't been checked against measurements."], "members": [{"member": "Li", "r²SCAN+rVV10": 1.34, "HSE06": 1.45, "rev-vdW-DF2": 0.92}, {"member": "Be", "r²SCAN+rVV10": 0.93, "HSE06": 0.89, "rev-vdW-DF2": 0.44}, {"member": "B", "r²SCAN+rVV10": 2.13, "HSE06": 2.08, "rev-vdW-DF2": 1.45}, {"member": "Na", "note": "It has no larger supercell.", "r²SCAN+rVV10": 2.06, "rev-vdW-DF2": 1.93}, {"member": "Mg", "r²SCAN+rVV10": 0.05, "HSE06": 0.12, "rev-vdW-DF2": -0.12}, {"member": "Al", "r²SCAN+rVV10": -0.4, "HSE06": -0.48, "rev-vdW-DF2": -0.66}, {"member": "Si", "r²SCAN+rVV10": 0.58, "HSE06": 0.47, "rev-vdW-DF2": 0.18}, {"member": "P", "r²SCAN+rVV10": 1.94, "rev-vdW-DF2": 1.34}, {"member": "K", "r²SCAN+rVV10": 2.35, "HSE06": 2.75, "rev-vdW-DF2": 1.69}, {"member": "Ca", "r²SCAN+rVV10": -0.14, "HSE06": 0.06, "rev-vdW-DF2": -0.15}, {"member": "Sc", "note": "HSE06's value rests on elemental Sc, and a hybrid is poorly suited to a metal with partly filled d bands.", "r²SCAN+rVV10": -1.22, "HSE06": -1.24, "rev-vdW-DF2": -1.15}, {"member": "Ti", "note": "HSE06's value rests on elemental Ti, and a hybrid is poorly suited to a metal with partly filled d bands.", "r²SCAN+rVV10": -0.24, "HSE06": -0.2, "rev-vdW-DF2": -0.37}, {"member": "V", "note": "HSE06's value rests on elemental V, and a hybrid is poorly suited to a metal with partly filled d bands.", "r²SCAN+rVV10": 0.61, "HSE06": -0.02, "rev-vdW-DF2": 0.84}, {"member": "Cr", "note": "The charge in mid-gap is +1 in r²SCAN+rVV10, 0 in HSE06, +1 in rev-vdW-DF2. HSE06's value rests on elemental Cr, and a hybrid is poorly suited to a magnetic metal.", "r²SCAN+rVV10": 1.36, "HSE06": 1.25, "rev-vdW-DF2": 1.13}, {"member": "Mn", "note": "HSE06's value rests on elemental Mn, and a hybrid is poorly suited to a magnetic metal.", "r²SCAN+rVV10": 0.7, "HSE06": 0.06, "rev-vdW-DF2": 1.09}, {"member": "Fe", "note": "HSE06's value rests on elemental Fe, and a hybrid is poorly suited to a magnetic metal.", "r²SCAN+rVV10": 1.52, "HSE06": 1.08, "rev-vdW-DF2": 1.41}, {"member": "Co", "r²SCAN+rVV10": 1.77, "rev-vdW-DF2": 1.75}, {"member": "Ni", "note": "The charge in mid-gap is 0 in r²SCAN+rVV10, −1 in HSE06, 0 in rev-vdW-DF2. HSE06's value rests on elemental Ni, and a hybrid is poorly suited to a magnetic metal.", "r²SCAN+rVV10": 1.85, "HSE06": 1.45, "rev-vdW-DF2": 1.39}, {"member": "Cu", "r²SCAN+rVV10": 2.07}, {"member": "Zn", "r²SCAN+rVV10": 0.71, "HSE06": 0.62, "rev-vdW-DF2": 0.39}, {"member": "Ga", "r²SCAN+rVV10": -0.02, "HSE06": -0.13, "rev-vdW-DF2": -0.28}, {"member": "Ge", "r²SCAN+rVV10": 0.67, "HSE06": 0.53, "rev-vdW-DF2": 0.23}, {"member": "Sr", "r²SCAN+rVV10": 0.34, "HSE06": 0.65, "rev-vdW-DF2": 0.08}, {"member": "Y", "note": "HSE06's value rests on elemental Y, and a hybrid is poorly suited to a metal with partly filled d bands.", "r²SCAN+rVV10": -1.25, "HSE06": -1.22, "rev-vdW-DF2": -1.06}, {"member": "Zr", "note": "HSE06's value rests on elemental Zr, and a hybrid is poorly suited to a metal with partly filled d bands.", "r²SCAN+rVV10": -0.62, "HSE06": -0.57, "rev-vdW-DF2": -0.54}, {"member": "Nb", "note": "The charge in mid-gap is +1 in r²SCAN+rVV10, +1 in HSE06, +2 in rev-vdW-DF2. HSE06's value rests on elemental Nb, and a hybrid is poorly suited to a metal with partly filled d bands.", "r²SCAN+rVV10": 1.18, "HSE06": 1.14, "rev-vdW-DF2": 1.06}, {"member": "Mo", "r²SCAN+rVV10": 1.94, "rev-vdW-DF2": 1.91}, {"member": "Ru", "r²SCAN+rVV10": 1.96, "rev-vdW-DF2": 1.55}, {"member": "Rh", "note": "HSE06's value rests on elemental Rh, and a hybrid is poorly suited to a metal with partly filled d bands.", "r²SCAN+rVV10": 1.78, "HSE06": 1.53, "rev-vdW-DF2": 1.23}, {"member": "Pd", "note": "HSE06's value rests on elemental Pd, and a hybrid is poorly suited to a metal with partly filled d bands.", "r²SCAN+rVV10": 2.04, "HSE06": 1.89, "rev-vdW-DF2": 1.37}, {"member": "Ag", "r²SCAN+rVV10": 2.61, "rev-vdW-DF2": 2.27}, {"member": "Cd", "r²SCAN+rVV10": 0.97, "HSE06": 0.96, "rev-vdW-DF2": 0.81}, {"member": "Sn", "r²SCAN+rVV10": 0.24, "HSE06": 0.18, "rev-vdW-DF2": 0.03}, {"member": "Sb", "r²SCAN+rVV10": 1.32, "rev-vdW-DF2": 1.01}, {"member": "Ba", "note": "The charge in mid-gap is 0 in r²SCAN+rVV10, +1 in HSE06, +1 in rev-vdW-DF2.", "r²SCAN+rVV10": 0.46, "HSE06": 0.82, "rev-vdW-DF2": 0.05}, {"member": "Gd", "note": "The 4f electrons of Gd are held in the core, in the metal too, which may move all these values alike by some tenths of an eV. Its 4f electrons are held in the core.", "r²SCAN+rVV10": -1.16, "HSE06": -1.12, "rev-vdW-DF2": -0.9}, {"member": "Er", "note": "The 4f electrons of Er are held in the core, in the metal too, which may move all these values alike by some tenths of an eV. Its 4f electrons are held in the core.", "r²SCAN+rVV10": -1.22, "HSE06": -1.18, "rev-vdW-DF2": -0.98}, {"member": "Hf", "note": "HSE06's value rests on elemental Hf, and a hybrid is poorly suited to a metal with partly filled d bands.", "r²SCAN+rVV10": -0.46, "HSE06": -0.47, "rev-vdW-DF2": -0.42}, {"member": "Ta", "note": "HSE06's value rests on elemental Ta, and a hybrid is poorly suited to a metal with partly filled d bands.", "r²SCAN+rVV10": 1.38, "HSE06": 1.37, "rev-vdW-DF2": 1.2}, {"member": "W", "r²SCAN+rVV10": 2.72, "rev-vdW-DF2": 2.56}, {"member": "Re", "note": "HSE06's value rests on elemental Re, and a hybrid is poorly suited to a metal with partly filled d bands.", "r²SCAN+rVV10": 3.02, "HSE06": 2.92, "rev-vdW-DF2": 2.67}, {"member": "Ir", "note": "HSE06's value rests on elemental Ir, and a hybrid is poorly suited to a metal with partly filled d bands.", "r²SCAN+rVV10": 2.14, "HSE06": 1.97, "rev-vdW-DF2": 1.62}, {"member": "Pt", "note": "HSE06's value rests on elemental Pt, and a hybrid is poorly suited to a metal with partly filled d bands.", "r²SCAN+rVV10": 1.88, "HSE06": 1.76, "rev-vdW-DF2": 1.21}, {"member": "Au", "r²SCAN+rVV10": 2.4, "HSE06": 2.17, "rev-vdW-DF2": 2.03}, {"member": "Pb", "r²SCAN+rVV10": 0.84, "HSE06": 0.81, "rev-vdW-DF2": 0.72}, {"member": "Bi", "r²SCAN+rVV10": 1.51, "rev-vdW-DF2": 1.26}], "agreement": {"margin": 0.1, "all methods": {"on_each_member's_sign": {"agree": 37, "disagree": 1, "too_close_to_tell": 7}, "on_each_pair's_order": {"agree": 855, "disagree": 46, "too_close_to_tell": 89}}, "rev-vdW-DF2 against r²SCAN+rVV10": {"on_each_member's_sign": {"agree": 40, "disagree": 0, "too_close_to_tell": 5}, "on_each_pair's_order": {"agree": 883, "disagree": 21, "too_close_to_tell": 86}, "mean_difference": -0.231, "mean_absolute_difference_as_percent_of_the_mean_size": 23.1, "mean_absolute_difference_in_changes_between_members_as_percent_of_their_mean_size": 23.3}, "HSE06 against r²SCAN+rVV10": {"on_each_member's_sign": {"agree": 31, "disagree": 0, "too_close_to_tell": 5}, "on_each_pair's_order": {"agree": 567, "disagree": 17, "too_close_to_tell": 46}, "mean_difference": -0.0664, "mean_absolute_difference_as_percent_of_the_mean_size": 14.2, "mean_absolute_difference_in_changes_between_members_as_percent_of_their_mean_size": 17.9}}}, {"quantity": "its charge with the Fermi level in mid-gap", "methods_and_checks": ["Each member is one guest atom in a supercell at one k-point, corrected for the cell's size, and usually by a larger cell in r²SCAN, which in narrow gaps has four. With VASP its structures were searched for in PBEsol and relaxed in r²SCAN, with rVV10 where that is named. The hybrids HSE06 and DD-RSH-CAM, in our DFT code, start mainly from those and from each other's, and r²SCAN's levels are set against HSE06's band edges, so the three aren't independent. Spin–orbit coupling is left out. Where an element has several sites, members may be on different ones. A value that isn't settled is left out, and the members' own records have further doubts. On 104 measured levels r²SCAN was 14% of the gap off on average, which passed our mark. It missed on 3d metals on a site and in Ge. On 105 measured levels HSE06 was 13% of the gap off on average, which passed our mark. It missed on 3d metals on a site, on interstitials and in Ge. On 98 measured levels DD-RSH-CAM was 16% of the gap off on average, which passed our mark. It missed on 3d metals on a site, on interstitials, in Ge, on single acceptors, on interstitial hydrogen and on 3d metals. The tests of the method as it's run here weren't blind: the calculation, and our rules for which values count, were refined after results on those cases had been seen, though nothing was fitted to them. In earlier blind tests against measurement, all three passed our mark on hydrogen and missed it on single donors, and r²SCAN passed it on 3d metals and missed it on single acceptors. In the tallies, a charge of 0 or two equal charges count as too close to tell."], "members": [{"member": "Li", "r²SCAN+rVV10": -2.0, "HSE06": -2.0, "DD-RSH-CAM": -2.0}, {"member": "Be", "r²SCAN+rVV10": -1.0, "HSE06": -1.0, "DD-RSH-CAM": -1.0}, {"member": "B", "r²SCAN+rVV10": 0.0, "HSE06": 0.0, "DD-RSH-CAM": 0.0}, {"member": "Na", "note": "It has no larger supercell.", "r²SCAN+rVV10": -1.0}, {"member": "Mg", "r²SCAN+rVV10": -1.0, "HSE06": -1.0, "DD-RSH-CAM": -1.0}, {"member": "Al", "r²SCAN+rVV10": 0.0, "HSE06": 0.0, "DD-RSH-CAM": 0.0}, {"member": "Si", "r²SCAN+rVV10": 1.0, "HSE06": 1.0, "DD-RSH-CAM": 1.0}, {"member": "P", "r²SCAN+rVV10": 2.0}, {"member": "K", "r²SCAN+rVV10": 0.0, "HSE06": 0.0, "DD-RSH-CAM": 0.0}, {"member": "Ca", "r²SCAN+rVV10": -1.0, "HSE06": -1.0, "DD-RSH-CAM": -1.0}, {"member": "Sc", "r²SCAN+rVV10": 0.0, "HSE06": 0.0, "DD-RSH-CAM": 0.0}, {"member": "Ti", "r²SCAN+rVV10": 1.0, "HSE06": 1.0, "DD-RSH-CAM": 0.0}, {"member": "V", "r²SCAN+rVV10": 0.0, "HSE06": 0.0, "DD-RSH-CAM": 0.0}, {"member": "Cr", "r²SCAN+rVV10": 1.0, "HSE06": 0.0, "DD-RSH-CAM": 0.0}, {"member": "Mn", "r²SCAN+rVV10": -1.0, "HSE06": -1.0, "DD-RSH-CAM": -1.0}, {"member": "Fe", "r²SCAN+rVV10": 0.0, "HSE06": 0.0, "DD-RSH-CAM": 0.0}, {"member": "Co", "r²SCAN+rVV10": -1.0}, {"member": "Ni", "r²SCAN+rVV10": 0.0, "HSE06": -1.0}, {"member": "Cu", "r²SCAN+rVV10": -1.0}, {"member": "Zn", "r²SCAN+rVV10": -1.0, "HSE06": -1.0, "DD-RSH-CAM": -1.0}, {"member": "Ga", "r²SCAN+rVV10": 0.0, "HSE06": 0.0, "DD-RSH-CAM": 0.0}, {"member": "Ge", "r²SCAN+rVV10": 1.0, "HSE06": 1.0, "DD-RSH-CAM": 1.0}, {"member": "Sr", "r²SCAN+rVV10": 0.0, "HSE06": 0.0, "DD-RSH-CAM": 0.0}, {"member": "Y", "r²SCAN+rVV10": 0.0, "HSE06": 0.0, "DD-RSH-CAM": 0.0}, {"member": "Zr", "r²SCAN+rVV10": 1.0, "HSE06": 1.0, "DD-RSH-CAM": 1.0}, {"member": "Nb", "r²SCAN+rVV10": 1.0, "HSE06": 1.0, "DD-RSH-CAM": 1.0}, {"member": "Mo", "r²SCAN+rVV10": 1.0}, {"member": "Ru", "r²SCAN+rVV10": 1.0, "DD-RSH-CAM": 1.0}, {"member": "Rh", "r²SCAN+rVV10": 1.0, "HSE06": 1.0, "DD-RSH-CAM": 1.0}, {"member": "Pd", "r²SCAN+rVV10": 0.0, "HSE06": 0.0, "DD-RSH-CAM": 0.0}, {"member": "Ag", "r²SCAN+rVV10": -1.0}, {"member": "Cd", "r²SCAN+rVV10": -1.0, "HSE06": -1.0, "DD-RSH-CAM": -1.0}, {"member": "Sn", "r²SCAN+rVV10": 1.0, "HSE06": 1.0, "DD-RSH-CAM": 1.0}, {"member": "Sb", "r²SCAN+rVV10": 2.0}, {"member": "Ba", "r²SCAN+rVV10": 0.0, "HSE06": 1.0, "DD-RSH-CAM": 1.0}, {"member": "Gd", "note": "Its 4f electrons are held in the core.", "r²SCAN+rVV10": 0.0, "HSE06": 0.0, "DD-RSH-CAM": 0.0}, {"member": "Er", "note": "Its 4f electrons are held in the core.", "r²SCAN+rVV10": 0.0, "HSE06": 0.0, "DD-RSH-CAM": 0.0}, {"member": "Hf", "r²SCAN+rVV10": 1.0, "HSE06": 1.0, "DD-RSH-CAM": 1.0}, {"member": "Ta", "r²SCAN+rVV10": 2.0, "HSE06": 2.0, "DD-RSH-CAM": 2.0}, {"member": "W", "r²SCAN+rVV10": 1.0}, {"member": "Re", "r²SCAN+rVV10": 1.0, "HSE06": 1.0, "DD-RSH-CAM": 1.0}, {"member": "Ir", "r²SCAN+rVV10": 1.0, "HSE06": 1.0, "DD-RSH-CAM": 1.0}, {"member": "Pt", "r²SCAN+rVV10": 1.0, "HSE06": 1.0, "DD-RSH-CAM": 1.0}, {"member": "Au", "r²SCAN+rVV10": 0.0, "HSE06": 0.0, "DD-RSH-CAM": 0.0}, {"member": "Pb", "r²SCAN+rVV10": 1.0, "HSE06": 1.0, "DD-RSH-CAM": 1.0}, {"member": "Bi", "r²SCAN+rVV10": 1.0}], "agreement": {"all methods": {"on_each_member's_sign": {"agree": 20, "disagree": 0, "too_close_to_tell": 17}, "on_each_pair's_order": {"agree": 408, "disagree": 2, "too_close_to_tell": 255}}, "HSE06 against r²SCAN+rVV10": {"on_each_member's_sign": {"agree": 20, "disagree": 0, "too_close_to_tell": 16}, "on_each_pair's_order": {"agree": 400, "disagree": 1, "too_close_to_tell": 229}, "mean_difference": -0.0278, "mean_absolute_difference_as_percent_of_the_mean_size": 13.0, "mean_absolute_difference_in_changes_between_members_as_percent_of_their_mean_size": 17.7}, "DD-RSH-CAM against r²SCAN+rVV10": {"on_each_member's_sign": {"agree": 20, "disagree": 0, "too_close_to_tell": 16}, "on_each_pair's_order": {"agree": 393, "disagree": 2, "too_close_to_tell": 235}, "mean_difference": -0.0278, "mean_absolute_difference_as_percent_of_the_mean_size": 12.5, "mean_absolute_difference_in_changes_between_members_as_percent_of_their_mean_size": 17.5}}}, {"quantity": "the distance from the guest to its nearest atom at that charge, in Å", "methods_and_checks": ["It is VASP's, in the first supercell, after a search in PBEsol, and wasn't checked against measurement. Each functional relaxes from the last one's structure, and stops once it's predicted to gain under 8 meV more (16 in r²SCAN, after its first step), so distances may be a few hundredths of an Å off its own minimum, or still the last one's."], "members": [{"member": "Li", "r²SCAN+rVV10": 2.45}, {"member": "Be", "r²SCAN+rVV10": 2.33}, {"member": "B", "r²SCAN+rVV10": 2.19}, {"member": "Na", "note": "It has no larger supercell.", "r²SCAN+rVV10": 2.67}, {"member": "Mg", "r²SCAN+rVV10": 2.56}, {"member": "Al", "r²SCAN+rVV10": 2.49}, {"member": "Si", "r²SCAN+rVV10": 2.42}, {"member": "P", "r²SCAN+rVV10": 2.39}, {"member": "K", "r²SCAN+rVV10": 3.0}, {"member": "Ca", "r²SCAN+rVV10": 2.74}, {"member": "Sc", "r²SCAN+rVV10": 2.62}, {"member": "Ti", "r²SCAN+rVV10": 2.49}, {"member": "V", "r²SCAN+rVV10": 2.49}, {"member": "Cr", "r²SCAN+rVV10": 2.44}, {"member": "Mn", "r²SCAN+rVV10": 2.51}, {"member": "Fe", "r²SCAN+rVV10": 2.43}, {"member": "Co", "r²SCAN+rVV10": 2.42}, {"member": "Ni", "r²SCAN+rVV10": 2.36}, {"member": "Cu", "r²SCAN+rVV10": 2.33}, {"member": "Zn", "r²SCAN+rVV10": 2.45}, {"member": "Ga", "r²SCAN+rVV10": 2.49}, {"member": "Ge", "r²SCAN+rVV10": 2.5}, {"member": "Sr", "r²SCAN+rVV10": 2.88}, {"member": "Y", "r²SCAN+rVV10": 2.74}, {"member": "Zr", "r²SCAN+rVV10": 2.62}, {"member": "Nb", "r²SCAN+rVV10": 2.53}, {"member": "Mo", "r²SCAN+rVV10": 2.49}, {"member": "Ru", "r²SCAN+rVV10": 2.39}, {"member": "Rh", "r²SCAN+rVV10": 2.39}, {"member": "Pd", "r²SCAN+rVV10": 2.44}, {"member": "Ag", "r²SCAN+rVV10": 2.53}, {"member": "Cd", "r²SCAN+rVV10": 2.61}, {"member": "Sn", "r²SCAN+rVV10": 2.63}, {"member": "Sb", "r²SCAN+rVV10": 2.64}, {"member": "Ba", "r²SCAN+rVV10": 2.99}, {"member": "Gd", "note": "Its 4f electrons are held in the core.", "r²SCAN+rVV10": 2.76}, {"member": "Er", "note": "Its 4f electrons are held in the core.", "r²SCAN+rVV10": 2.72}, {"member": "Hf", "r²SCAN+rVV10": 2.57}, {"member": "Ta", "r²SCAN+rVV10": 2.47}, {"member": "W", "r²SCAN+rVV10": 2.47}, {"member": "Re", "r²SCAN+rVV10": 2.41}, {"member": "Ir", "r²SCAN+rVV10": 2.39}, {"member": "Pt", "r²SCAN+rVV10": 2.41}, {"member": "Au", "r²SCAN+rVV10": 2.5}, {"member": "Pb", "r²SCAN+rVV10": 2.71}, {"member": "Bi", "r²SCAN+rVV10": 2.76}]}]}